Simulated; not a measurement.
{"title": "Fe dissolved in V₂N", "series": ["Fe in conducting nitrides, between the sites", "Fe in conducting nitrides, on a metal's site", "Fe in conducting nitrides, on a non-metal's site", "Guests in V₂N, between the sites", "Guests in V₂N, on the N site", "Guests in V₂N, on the V site"], "method": "Plane-wave PAW DFT in our DFT code, in a neutral periodic cell of the ideal crystal, of fixed size, at 0 K, with no zero-point energy or spin–orbit coupling. The learned potential PET-MAD-S 1.6 proposed starting structures, and gives none of the values. r²SCAN relaxed them with quicker settings: a 2×2×2 k-mesh, a smearing of 0.2 eV, coarser grids, larger cores for a host's late metals, and plane waves that fade out around 390 eV. r²SCAN's energies are single points at those structures, on a 6×6×6 mesh (interpolated from a coarser one) with that cutoff at 510 eV and a search for lower electronic and magnetic states, and are extrapolated from a smearing of 0.1 eV to none. PBEsol, RPBE and optB86b-vdW gave single points on the coarse mesh, with spin only where r²SCAN has moments and with those structures stretched to each one's own lattice, and take r²SCAN's correction for the mesh.", "definitions": "A solution energy is that of putting one guest atom in the crystal, and is positive where that costs energy. The guest comes from body-centred cubic Fe, whose atoms' moments, in μB, are 2.6 in r²SCAN, 2.1 in PBEsol, 2.2 in RPBE and 2.1 in optB86b-vdW. A removed host atom goes to a reservoir at either of two limits. Each is where the host meets that pure element (body-centred cubic V; N₂ gas) or, if that comes first, where the other element's vacancies cost nothing. Each method has its own limits, which are named as in r²SCAN. These are outer bounds, which ignore antisites, the host's other compounds and any that the guest would form. A relaxation volume is by how much the defect would swell the crystal at a fixed shape (which the bulk modulus also assumes), from the cell's pressure. The strain energy is roughly what that swelling would take off the solution energy, and hasn't been taken off. A route's highest saddle includes the making of any vacancy, and so is its activation energy in equilibrium, along its easiest direction. Routes and sites that aren't listed aren't compared, and may be lower.", "known_errors": "These solution energies haven't been checked against measurements. Interstitials' barriers in compounds haven't been checked against measurements. In compounds, activation energies were on average 51% off the measured ones, and 9 of 10 were too high. That misses our mark for the values. In tests, a final mesh 1.6 times as dense moved 9 solution energies by 0.03 eV on average (0.9% of their size, and 0.06 eV at most). Cells of twice the size moved 15 solution energies by 0.05 eV on average (1.4% of their size, and 0.19 eV at most). VASP in our DFT code's place moved 9 solution energies by 0.01 eV on average (0.3% of their size, and 0.03 eV at most).", "host": {"name": "V₂N", "structure": "ε-Fe₂N type, a hexagonal metal with half its octahedral holes filled", "space_group": "P-31m (162)", "r²SCAN lattice constants, Å": [4.876, 4.876, 4.515], "r²SCAN bulk modulus, GPa": 287, "supercell": "108 sites, at least 10.75 Å from their images", "formation energy, eV per atom": {"r²SCAN": -1.1, "PBEsol": -1.12, "RPBE": -0.85, "optB86b-vdW": -1.1}, "r²SCAN mean Bader charges, e": {"V": 0.89, "N": -1.79}, "r²SCAN chemical potentials, in eV from the pure elements'": {"V-rich": {"V": 0.0, "N": -3.29}, "N-rich": {"V": -1.64, "N": 0.0}}}, "sites": {"on the V site": {"solution energy, eV": {"against pure V": {"r²SCAN": 1.83, "PBEsol": 1.7, "RPBE": 1.64, "optB86b-vdW": 1.68}, "V-rich": {"r²SCAN": 1.83, "PBEsol": 1.7, "RPBE": 1.64, "optB86b-vdW": 1.68}, "N-rich": {"r²SCAN": 0.19, "PBEsol": 0.01, "RPBE": 0.36, "optB86b-vdW": 0.03}}, "agreement": "r²SCAN, PBEsol, RPBE and optB86b-vdW put its value against pure V from 1.64 to 1.83 eV, a spread of 10% of r²SCAN's value.", "in r²SCAN": {"guest's nearest atoms' distances, Å": {"N": [1.98, 2.02, 2.02]}, "guest's Bader charge, e": 0.37, "guest's Bader volume, Å³": 11.7, "guest's moment, μB": 2.66, "relaxation volume, Å³": -0.1, "guest's moment in the other methods, μB": {"PBEsol": 1.59, "RPBE": 2.08, "optB86b-vdW": 1.74}, "those distances in the perfect crystal, Å": {"N": [1.98, 1.98, 1.98]}, "guest's distance from the site, Å": 0.03, "largest move of a host atom, Å": 0.04, "strain energy of the fixed cell, eV": 0.0, "atoms around the guest (x y z from it, Å)": "N -0.83 1.43 1.09; N -0.83 -1.40 -1.19; N 1.63 0.02 -1.19; V -1.63 0.00 2.17; V 0.82 1.41 2.17; V 0.81 -1.40 2.22; V -2.41 -1.37 -0.02; V 2.40 1.40 -0.02; V -0.04 -2.80 -0.04; V 2.44 -1.36 -0.04; V 0.80 -1.39 -2.32; V -2.45 1.42 -0.02; V 0.00 2.84 -0.02; V -1.64 -0.03 -2.34; V 0.84 1.41 -2.34; N 1.61 -2.79 1.07; N -3.25 0.01 -1.18; N 1.61 2.82 -1.18"}}, "on the N site": {"solution energy, eV": {"against pure N": {"r²SCAN": 5.98, "PBEsol": 5.65, "RPBE": 4.81, "optB86b-vdW": 5.47}, "V-rich": {"r²SCAN": 2.69, "PBEsol": 2.28, "RPBE": 2.27, "optB86b-vdW": 2.19}, "N-rich": {"r²SCAN": 5.98, "PBEsol": 5.65, "RPBE": 4.81, "optB86b-vdW": 5.47}}, "agreement": "r²SCAN, PBEsol, RPBE and optB86b-vdW put its value against pure N from 4.81 to 5.98 eV, a spread of 20% of r²SCAN's value.", "in r²SCAN": {"guest's nearest atoms' distances, Å": {"V": [2.04, 2.04, 2.04, 2.62, 2.62, 2.62]}, "guest's Bader charge, e": -1.27, "guest's Bader volume, Å³": 14.9, "guest's moment, μB": 0.0, "relaxation volume, Å³": 8.7, "those distances in the perfect crystal, Å": {"V": [1.98, 1.98, 1.98, 1.98, 1.98, 1.98]}, "guest's distance from the site, Å": 0.96, "largest move of a host atom, Å": 0.41, "strain energy of the fixed cell, eV": 0.06, "atoms around the guest (x y z from it, Å)": "V -1.02 -1.77 0.06; V -1.02 1.77 0.06; V 2.04 0.00 0.06; V -1.65 0.00 -2.03; V 0.83 -1.43 -2.03; V 0.83 1.43 -2.03; V -1.63 0.00 2.38; V 0.82 -1.42 2.38; V 0.82 1.42 2.38; N -2.49 -1.45 1.29; N -0.01 -2.88 1.29; N -2.49 1.45 1.29; N 2.50 -1.43 1.29; N -0.01 2.88 1.29; N 2.50 1.43 1.29; V -3.23 0.00 0.16; V 1.62 -2.80 0.16; V 1.62 2.80 0.16", "each Wyckoff site's energy over the lowest, with the quicker settings, eV": [["1a", 0.0], ["2d", 0.36]]}}, "added, as an interstitial": {"solution energy, eV": {"r²SCAN": 3.93, "PBEsol": 3.34, "RPBE": 3.35, "optB86b-vdW": 3.23}, "agreement": "r²SCAN, PBEsol, RPBE and optB86b-vdW put it from 3.23 to 3.93 eV, a spread of 18% of r²SCAN's value.", "in r²SCAN": {"form": "The guest lies off the sites, 1.16 Å from the nearest. Empty or shared site: N (1.2 Å from the guest). An atom of N (3.3 Å from the guest) lies off the sites, 1.95 Å from an atom of V.", "guest's nearest atoms' distances, Å": {"V": [2.02, 2.02, 2.02]}, "guest's Bader charge, e": -1.18, "guest's Bader volume, Å³": 14.2, "guest's moment, μB": 0.0, "relaxation volume, Å³": 12.9, "atoms around the guest (x y z from it, Å)": "V 0.98 1.77 -0.05; V 1.03 -1.74 -0.04; V -2.02 -0.02 -0.04; V 1.60 0.01 2.16; V -0.80 -1.39 2.16; V -0.81 1.39 2.16; V 1.63 -0.02 -2.19; V -0.83 -1.40 -2.19; V -0.80 1.42 -2.19; N 2.51 -1.44 1.12; N -0.01 2.90 1.12; N -2.51 -1.46 1.12; N 2.51 1.44 -1.18; N -0.01 -2.90 -1.18; N -2.51 1.46 -1.18; N 0.00 0.00 -3.26; V 3.28 0.03 0.01; V -1.61 -2.86 0.01; V -1.67 2.82 0.01; N 0.00 0.00 3.34", "strain energy of the fixed cell, eV": 0.13}}}, "compared": {"V-rich": {"lowest of these sites": {"r²SCAN": "V site", "PBEsol": "V site", "RPBE": "V site", "optB86b-vdW": "V site"}, "each route's highest saddle over the guest on its lowest site, eV": {"as an interstitial": {"r²SCAN": 3.74, "PBEsol": 3.26, "RPBE": 3.39, "optB86b-vdW": 3.13}, "by V vacancies": {"r²SCAN": 5.05, "PBEsol": 5.12, "RPBE": 4.56, "optB86b-vdW": 4.93}}, "lowest of these routes": {"r²SCAN": "as an interstitial", "PBEsol": "as an interstitial", "RPBE": "as an interstitial", "optB86b-vdW": "as an interstitial"}}, "N-rich": {"lowest of these sites": {"r²SCAN": "V site", "PBEsol": "V site", "RPBE": "V site", "optB86b-vdW": "V site"}, "each route's highest saddle over the guest on its lowest site, eV": {"as an interstitial": {"r²SCAN": 5.38, "PBEsol": 4.95, "RPBE": 4.66, "optB86b-vdW": 4.77}, "by V vacancies": {"r²SCAN": 3.41, "PBEsol": 3.44, "RPBE": 3.29, "optB86b-vdW": 3.29}}, "lowest of these routes": {"r²SCAN": "by V vacancies", "PBEsol": "by V vacancies", "RPBE": "by V vacancies", "optB86b-vdW": "by V vacancies"}}}, "run_times": ["r²SCAN relaxation of the perfect supercell, in our DFT code (108 atoms): 55 s on 16 vCPUs (AMD EPYC).", "r²SCAN single points at the full cutoff, on the fine mesh with a search for lower electronic states, and on the coarse mesh, in our DFT code (108 atoms): 657 s on 16 vCPUs (AMD EPYC).", "single points in PBEsol, RPBE, optB86b-vdW, in our DFT code (108 atoms): 103 s on 8 vCPUs (AMD EPYC).", "relaxations of a reference crystal or molecule in each functional, in our DFT code, 8 runs (1 to 9 atoms): 8 to 49 s each on 8 vCPUs (AMD EPYC).", "a search for single sites' forms with the learned potential PET-MAD-S 1.6, which only proposes structures, 2 runs (108 atoms): 83 to 174 s each on 4 vCPUs (AMD EPYC, Intel Xeon).", "r²SCAN relaxations of one site, in our DFT code, 2 runs (108 atoms): 300 to 1,929 s each on 8 vCPUs (AMD EPYC 9755).", "r²SCAN single points at the full cutoff, on the fine mesh with a search for lower electronic states, and on the coarse mesh, in our DFT code, 5 runs (108 to 109 atoms): 31 to 37 s each on one H100.", "single points in PBEsol, RPBE, optB86b-vdW, in our DFT code, 3 runs (108 to 109 atoms): 18 to 57 s each on one H100.", "a search for forms and paths with the learned potential PET-MAD-S 1.6, which only proposes structures (109 atoms): 1,365 s on 8 vCPUs (Intel Xeon).", "a stretch of the search for the lowest path, which is many r²SCAN relaxations and elastic bands, in our DFT code (109 atoms): 1,521 s on one H100."]}